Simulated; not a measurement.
{"property": "binding of a point defect to a dislocation", "host": "ZnO", "host_structure": "wurtzite", "dislocation": "threading mixed (a+c) dislocation", "burgers_vector": "1/3⟨11-23⟩, 6.13 Å long", "line": "[0001]", "glide_plane": "{1-100}", "form": "a bonding from a further search", "defect": "Al in place of Zn", "series": ["Substitutes for Zn, and its vacancy, at the threading mixed (a+c) dislocation in ZnO, by defect", "Al in place of Zn at the dislocations of ZnO, by dislocation"], "definition": "The defect's energy in the perfect crystal less that at its best place found at the core, each over the same cell without it, so that a positive value means attraction. The defect is defined by the atoms added and removed, and may take any shape. The main value has the Fermi level at the middle of each method's own gap, and on each side the charge that HSE06 makes stable there, among those found. The cores' own bands keep their filling.", "cell": "A periodic cell of 672 atoms, 10.4 Å long along the line, has two straight dislocations of opposite sign. Each lies 17 Å from the nearest other, and the cell was strained to cancel its mean stress, except along the line. One dislocation takes the defect.", "method": "Plane-wave PAW DFT in our DFT code, at 0 K, with no vibrations or spin–orbit coupling. Every run has a cutoff of 330 eV (the middle of its fade, and below the program's default for many elements) and Gaussian smearing of 0.01 eV. r²SCAN relaxed the structures, at its own lattice. The values in HSE06 and a dielectric-dependent r²SCAN hybrid (23.0% exact exchange, which is 1/ε∞ in r²SCAN) are single points on those. Each supercell's energy follows our DFT code's search for lower electronic states, magnetic ones included. The reference is a perfect supercell of 672 atoms with the same length along the line. Forces are under 0.02 eV/Å, at the k-point (¼, ¼, ¼). Charged cells have Kumagai and Oba's correction, with r²SCAN's static permittivity (a mean of 9.1), and the two cells are aligned by the potential at the atoms farthest from the cores. A charge counts only where our own test finds its carriers bound to the defect, and not spread through the cell or along a core. A carrier that only a hybrid's own relaxation would trap is missed.", "search": "At the core the learned potential PET-MAD made 65 relaxations, from unlike sites and from random leaps. At each charge of the main search another learned potential relaxed 45 starts. DFT relaxed 14 structures: the lowest of those and some sites picked for their strain or bonding, and at other charges its own lowest and some with a bond opened. The perfect crystal was searched likewise, with 3 in DFT.", "known_errors": "This kind of calculation missed its small check against measurements. In Si, r²SCAN binds neutral O 44% and neutral B 90% more strongly than measured, and neutral Au 53% more weakly, though measurements average over sites. A weaker check of sites, mostly against images of nitride alloys, passed with 9 of 10: in eight cases in GaN, AlN and diamond (four from one experiment) r²SCAN puts the solute on the observed side of the core, as its size alone would, and in GaN it picks the dislocation that gathers more Al, but not the one that gathers more Mg. Binding energies in other hosts, and the charge levels, are unchecked. In 15 repeats, a cell with 1.8 times the atoms changed r²SCAN's binding by 0.025 eV (3%) on average, and by up to 0.08 eV (20%) for a charged dopant in GaAs. In 5, a longer line changed it by 0.016 eV (1%) on average. In 29 random cases, two searches from different seeds, one twice as wide and neither with exchanges of atoms, gave main values within 0.05 eV in 25. For a vacancy and an interstitial in SiC they differed by 0.6 and 0.7 eV (19 and 66%). In 6 cases the energy at some charge differed by over 0.1 eV, so the other charges and the levels are less sure. On 67 bindings in 14 semiconductors, r²SCAN in VASP differed by 0.024 eV (2%) on average, and at most by 0.18 eV (43%), for Cu in InP. That leaves out five in which VASP ended in another spin state, and those in which it gave no value. In 58 tests of r²SCAN, PBEsol and RPBE on small cells, these settings gave forces within 0.5% of those at 600 eV with the default cores.", "doubts": ["Some of these results are doubtful; see the notes after them."], "charge": {"at_the_core": 1, "in_the_perfect_crystal": 1}, "binding_energy_eV": {"r²SCAN": 0.42, "HSE06": 0.49, "dielectric-dependent r²SCAN hybrid": 0.51}, "agreement": "All find attraction. They span 0.09 eV, or 19% of their mean size.", "by_charge": {"+1": {"r²SCAN at the core": "4 O at 1.74–1.78 Å, 0.0 μB", "r²SCAN in the perfect crystal": "4 O at 1.79 Å, 0.0 μB", "binding_eV": {"r²SCAN": 0.42, "HSE06": 0.49}}, "0": {"r²SCAN at the core": "leaves electrons in a band", "r²SCAN in the perfect crystal": "leaves electrons in a band"}, "−1": {"r²SCAN at the core": "leaves electrons in a band", "r²SCAN in the perfect crystal": "leaves electrons in a band"}}, "charge_levels": {"about": "Transitions between the charges that count, in eV above the perfect crystal's valence edge, so with no shallow, hydrogen-like ones. HSE06 has only the charges that r²SCAN makes stable in or near its gap, at the core or in the crystal. The core's are given only within the window in which the clean core stays neutral, as judged by the clean array's bands and by opening or forming a bond to trap two carriers, with like trials of one. Here it's narrowed by a deeper trap, which separate runs found by relaxing a guest's charged form without the guest.", "r²SCAN": {"crystal's_gap": 1.26, "in_the_perfect_crystal": "none found", "window": [0.11, 1.19], "at_the_core": "none found", "binding_eV_with_the_Fermi_level_at_the_window's_ends": [0.42, 0.42]}, "HSE06": {"crystal's_gap": 2.54, "in_the_perfect_crystal": "none found", "window": [0.33, 2.45], "at_the_core": "none found", "binding_eV_with_the_Fermi_level_at_the_window's_ends": [0.49, 0.49]}}, "by_place": {"about": "r²SCAN's binding at each unlike place that it relaxed, with the charge +1 there and in the perfect crystal.", "columns": ["x from the core's middle (Å)", "y", "the clean site's volume (% over the crystal's)", "nearest atoms", "binding (eV)"], "rows": [[-1.2, 4.2, -6.5, "4 O at 1.74–1.78 Å", 0.42], [1.3, -1.2, 0.6, "4 O at 1.72–1.80 Å", 0.3], [-1.9, -2.2, 0.4, "4 O at 1.75–1.81 Å", 0.23], [-0.4, 1.0, -8.4, "5 O at 1.81–2.05 Å", 0.05], [8.6, -10.0, 0.2, "4 O at 1.79–1.80 Å", -0.01, "between the dislocations"], [2.6, -2.4, -1.4, "4 O at 1.74–1.83 Å", -0.04], [0.5, 3.2, 5.8, "4 O at 1.73–1.82 Å", -0.12], [0.5, -5.1, 7.2, "4 O at 1.80–1.85 Å", -0.47]]}, "structures_in_r²SCAN": {"about": "Of the main states. Atoms are given in Å from the guest, with z along the line, and at the core y normal to {1-100}. The crystal's nearest neighbours are 1.97 Å apart. A Löwdin charge depends on its basis, and suits only a comparison of the two places.", "clean_core": {"period_ang": 5.21, "in_5.21_ang_of_line": {"rings_of_3_4_5_or_7_atoms": {"4": 2}, "atoms_without_their_four_usual_neighbours": {"Zn bonded to 3 O": 1, "Zn bonded to 5 O": 1}}, "shortest_and_longest_bonds_ang": {"Zn–O": [1.88, 2.33]}, "least_and_greatest_bond_angle_deg": [82, 165]}, "at_the_core": {"ang_from_the_core's_middle": 4.3, "side": "the extra half-plane's (compressed)", "clean_site's_Voronoi_volume_percent_over_the_crystal's": -6.5, "clean_site's_neighbours": {"O": 4}, "electron's_potential_energy_at_the_clean_site_over_the_far_atoms'_eV": -0.1, "nearest_atoms": "4 O at 1.74–1.78 Å", "ang_off_its_site": 0.15, "host_atoms_that_moved_over_0.3_bonds": 0, "Lowdin_charge_e": 1.04, "moment_added_to_the_cell_muB": 0.0, "charge_correction_eV": 0.05, "atoms": ["Al 0.00 0.00 0.00", "O 1.32 -0.79 -0.80", "O -1.48 -0.95 -0.23", "O -0.14 1.65 -0.66", "O -0.02 0.02 1.78", "Zn -1.48 -0.97 -2.24", "Zn 1.69 -0.76 2.29", "Zn -1.09 -2.69 0.79", "Zn -3.10 -0.03 0.49", "Zn 1.56 2.70 -0.36", "Zn 0.00 1.88 2.54", "Zn 3.11 -0.03 -0.71", "Zn -1.64 2.73 0.13", "Zn 0.00 1.75 -2.69", "O 0.01 -0.12 -3.24", "O 3.03 0.05 1.25", "Zn 1.65 -1.06 -2.74", "Zn -1.43 -0.90 3.05", "O 1.47 2.75 1.60"]}, "in_the_perfect_crystal": {"nearest_atoms": "4 O at 1.79 Å", "ang_off_its_site": 0.03, "host_atoms_that_moved_over_0.3_bonds": 0, "Lowdin_charge_e": 1.1, "moment_added_to_the_cell_muB": 0.0, "charge_correction_eV": 0.06, "atoms": ["Al 0.00 0.00 0.00", "O 0.00 1.69 -0.58", "O -1.47 -0.85 -0.58", "O 1.47 -0.85 -0.58", "O 0.00 0.00 1.79", "Zn -1.62 -0.94 2.60", "Zn 0.00 1.88 2.60", "Zn 1.63 -0.94 2.60", "Zn -1.62 -0.93 -2.61", "Zn 0.00 1.87 -2.62", "Zn 1.62 -0.93 -2.62", "O 0.00 0.00 -3.22", "Zn -1.63 2.80 -0.01", "Zn 1.61 -2.81 -0.01", "Zn 1.63 2.80 -0.01", "Zn -3.24 0.01 -0.01", "Zn 3.24 0.01 -0.01", "Zn -1.61 -2.81 -0.01"]}}, "notes_on_the_results": {"doubts": ["Atoms over two bonds from the defect moved by up to 0.6 Å, so the core has shifted or been rebuilt, and the value holds for one defect in each 10 Å of line."]}, "run_times": ["r²SCAN relaxation of the host alone in the dipole's cell, with a search for lower electronic states, in our DFT code (672 atoms): 1,126 s on 32 vCPUs (AMD EPYC).", "a search of a defect's sites and shapes, with the learned potential PET-MAD, 2 runs (672 atoms): 276 to 298 s each on 16 vCPUs (AMD EPYC).", "r²SCAN relaxation of the defect in the dipole's cell, with a search for lower electronic states, in our DFT code, 14 runs (672 atoms): 40 to 52 s each on one H100.", "relaxations with a learned potential, and not DFT, 6 runs (672 atoms): 4 to 13 s each on one shared H100.", "r²SCAN relaxation of the host after the guest has left, in the dipole's cell, with a search for lower electronic states, in our DFT code (672 atoms): 43 s on one H100.", "HSE06 single point of the defect in the dipole's cell, with a search for lower electronic states, in our DFT code (672 atoms): 88 s on one H100.", "HSE06 single point of the host alone in the dipole's cell, with a search for lower electronic states, in our DFT code (672 atoms): 87 s on one H100.", "r²SCAN relaxation of carriers that the clean core traps, in the dipole's cell, with a search for lower electronic states, in our DFT code, 6 runs (672 atoms): 1,038 to 6,710 s each on 32 vCPUs (AMD EPYC, Intel Xeon).", "dielectric-dependent r²SCAN hybrid single point of the defect in the dipole's cell, with a search for lower electronic states, in our DFT code (672 atoms): 110 s on one H100.", "dielectric-dependent r²SCAN hybrid single point of the host alone in the dipole's cell, with a search for lower electronic states, in our DFT code (672 atoms): 110 s on one H100.", "r²SCAN relaxation of the host alone in the perfect supercell, with a search for lower electronic states, in our DFT code (672 atoms): 620 s on 32 vCPUs (AMD EPYC).", "r²SCAN relaxation of the defect in the perfect supercell, with a search for lower electronic states, in our DFT code, 3 runs (672 atoms): 38 to 49 s each on one H100.", "HSE06 single point of the defect in the perfect supercell, with a search for lower electronic states, in our DFT code (672 atoms): 83 s on one H100.", "HSE06 single point of the host alone in the perfect supercell, with a search for lower electronic states, in our DFT code (672 atoms): 86 s on one H200.", "dielectric-dependent r²SCAN hybrid single point of the defect in the perfect supercell, with a search for lower electronic states, in our DFT code (672 atoms): 108 s on one H100.", "dielectric-dependent r²SCAN hybrid single point of the host alone in the perfect supercell, with a search for lower electronic states, in our DFT code (672 atoms): 106 s on one H200."]}